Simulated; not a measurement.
{"formula": "TlBa2(OH)7", "space_group": "C2/c", "property": "lattice thermal conductivity", "of": {"temperature_K": 600}, "method": {"name": "the phonons' Boltzmann equation with three-phonon, four-phonon and isotope scattering, and wave-like tunnelling between branches, on forces from r²SCAN", "program": "The DFT code, phono3py 4.13 and FourPhonon 1.3, with our own scripts for the force constants", "known_error": "In our tests near 300 K, some in PBEsol, crystals that were too anharmonic for this method or had imaginary modes came out at 0.3 to 4 times the measured value."}, "notes": ["The crystal is taken as perfectly ordered, and any mixing of its elements on one kind of site, as in a solid solution, would usually lower the conductivity, and greatly if their masses differ widely.", "Wavevectors q are in the reciprocal axes of the conventional cell.", "The vibrations are calculated without spin–orbit coupling, which can shift them with such heavy atoms.", "The remaining notes are on the crystal's structure and ground state.", "The gap in r²SCAN is typically 20 to 30% too narrow, by our tests."], "caution": "Some of these results are doubtful; see the notes after them.", "values": {"conductivity_W_per_m_K": null}, "structure": {"cell": {"a": 11.915, "b": 6.512, "c": 10.591, "beta": 98.65}, "sites": [["Tl", "4c", 0.25, 0.25, 0], ["Ba", "8f", 0.1197, 0.1885, 0.6327], ["O", "4e", 0, 0.5099, 0.25], ["O", "8f", 0.0972, 0.051, 0.8986], ["O", "8f", 0.1678, 0.4539, 0.4575], ["O", "8f", 0.1894, 0.2081, 0.196], ["H", "4e", 0, 0.362, 0.25], ["H", "8f", 0.1073, 0.4834, 0.3855], ["H", "8f", 0.1322, 0.0603, 0.3577], ["H", "8f", 0.1385, 0.3222, 0.2023]], "relaxed_in": "r²SCAN", "starting_structure": "a calculated one from the Materials Project"}, "ground_state": {"method": "r²SCAN", "program": "dft", "energy_above_hull_meV_per_atom": 0, "magnetic_order": "none"}, "notes_on_the_results": {"notes": ["The conductivity isn't settled, since in displacements as large as thermal motion's at 600 K the cubic forces are 32.2% of the harmonic ones, and we trust force constants of the lattice at rest only up to 30%. The fitted force constants give no imaginary phonon.", "Its phonons' widths are on average 98.6% of their frequencies, counting none as over 100%, where we trust this perturbation theory only up to 8%. Without four-phonon scattering, whose calculated rates are unsure once they are so high, the mean width would be 19.5%. The solution itself came to 1.23 W/(m K), as a mean over directions. That and the figures below may be far off, and count as no values. In our tests, crystals that were too anharmonic mostly came out at 0.4 to 0.9 times their measured conductivities, but CuI at 4 times. The force constants were fitted to the forces in 70 randomly displaced supercells, with Born charges found by perturbation theory with r²SCAN.", "By direction, the solution came to 1.15 W/(m K) along a, 1.70 along b and 0.80 along c, and its principal values are 0.76, 1.24 and 1.70. The lowest lies 17° from c.", "The heat capacity is 2.71 MJ/(m³ K). In displacements as large as classical thermal motion's, the cubic forces are 32% of the harmonic ones. The strongest bonds set that figure, which says little of a loosely held atom. Over all the modes, most of which carry little heat, the phonons' widths are on average 98.6% of their frequencies, and would be 19.5% without four-phonon scattering. Four-phonon collisions make 94% of the scattering of those that carry the heat.", "Half of the heat is carried by phonons below 67 cm⁻¹, and nine tenths below 274, in a spectrum that reaches 3775 and whose widest gap runs from 1149 to 3274. Half is carried by free paths of over 0.01 nm, in modes that hold 1.8% of the heat capacity. Half is carried by phonons that are faster than 1.2 km/s, and half by those that live longer than 0.01 ps. These medians follow whichever modes still carry the heat, so more scattering can raise them. Those figures are of the mean over directions. In the worst one, half of the heat is carried by modes that hold 0.50% of the heat capacity, and the carriers' velocities have a median component that way of 0.95 km/s, and their lifetimes a median of 0.02 ps. In the best, those are 0.87%, 0.95 km/s and 0.01 ps.", "By frequency, in steps of 100 cm⁻¹ from zero, the shares of the heat are 66, 16, 9, 1, 2, 0, 0 and 2%, with 4% above 800. By branch, counted from the lowest at each wavevector, the first 6 carry 3, 14, 4, 18, 9 and 1%, and the other 96 together 51%.", "These are the 8 modes with the largest shares of the heat on this mesh of 126 wavevectors, each with its number of equivalent wavevectors, its frequency, speed and lifetime, and their joint share: branch 4 at q = (1/3, 0, −1/3), ×2, 44 cm⁻¹, 1.4 km/s, 0.32 ps, 6.1%; branch 2 at q = (0, 1/7, 0), ×2, 14 cm⁻¹, 1.9 km/s, 0.11 ps, 5.0%; branch 5 at q = (1/3, 0, −1/3), ×2, 47 cm⁻¹, 3.0 km/s, 0.02 ps, 3.9%; branch 4 at q = (1/3, 0, 0), ×2, 34 cm⁻¹, 3.3 km/s, 0.02 ps, 2.9%; branch 4 at q = (1/3, 0, 1/3), ×2, 43 cm⁻¹, 1.7 km/s, 0.09 ps, 2.8%; branch 5 at q = (1/3, 0, 1/3), ×2, 55 cm⁻¹, 2.0 km/s, 0.04 ps, 2.6%; branch 2 at q = (1/3, 0, 0), ×2, 21 cm⁻¹, 2.0 km/s, 0.03 ps, 2.1%; branch 14 at q = (2/3, 0, 1/3), ×2, 93 cm⁻¹, 1.3 km/s, 0.08 ps, 1.5%. The modes nearest Γ also stand for the longer waves that the mesh misses, so their shares, and those of the lowest frequencies, depend on the mesh. The four-phonon rates are sampled at random, so the lifetime and share of a mode that is scattered mostly that way can be far off.", "It would be 19% higher without four-phonon scattering, the same with one isotope of each element, and the same by relaxation times. Tunnelling between modes gives 100% of it, or 1.2 W/(m K), which is left out of the shares of the heat above. In grains of 100 nm, whose walls scatter every phonon, it is 1.23 W/(m K), or 100% as much. That includes 1.2 W/(m K) of tunnelling, which was calculated again with the walls' scattering added to the modes' widths. Of the heat in those grains, tunnelling aside, half is carried below 68 cm⁻¹ and nine tenths below 275, and the lowest three branches carry 21%. With tunnelling, the conductivity within such a grain is 1.15 W/(m K) along a, 1.70 along b and 0.80 along c. Tunnelling isn't calculated again for the mean values without four-phonon scattering and with one isotope of each element, but is held at 1.2 W/(m K).", "By the fitted force constants, the lowest optical mode at Γ is 26 cm⁻¹, moving the atoms mostly along b, with 49% of its kinetic energy on Tl, 35% on Ba and 13% on O; and the lowest mode of the waves that double the cell, at the zone-boundary point q = (1, 0, 0), is 21 cm⁻¹, with 57% of its kinetic energy on Tl, 20% on Ba and 19% on O. Under 40 cm⁻¹ the fit can be off by tens of cm⁻¹, and can hide a weak instability. A mode can be low because its atoms are heavy, so these shares needn't show which atom is held most loosely.", "At 600 K its phonons are strongly damped. Heat then also shifts their frequencies, which is left out, and can change the value by a third or more. The widths and the four-phonon share may be too high, and the conductivity too low, since the crystal has stiff bonds, with phonons up to 3775 cm⁻¹, and where such bonds swing, as in a molecular ion, this method can overstate four-phonon scattering. Hydrogen's zero-point motion is large, and its effect on the force constants is left out. In our test, r²SCAN gave LiH 1.5 times its measured conductivity, and NaH 3 times a pressed pellet's.", "In its harmonic spectrum, by frozen waves, a mode at Γ or on the zone's boundary is too soft, beside the calculation's noise, to be sure of its frequency or that it's real."]}, "run_times": {"this_property": ["Drawing of randomly displaced supercells: 3 s on 4 vCPUs (Intel Xeon).", "r²SCAN single point, 74 runs: from 7 s (136 atoms, 2 k-points) to 27 s (170 atoms, 6 k-points) on 16 vCPUs, summing to 16 min.", "r²SCAN DFPT permittivity and Born charges with their ground state (34 atoms, 24 k-points, further k-points of its own for the field's response): 29 s on 16 vCPUs (AMD EPYC).", "phono3py and FourPhonon, phonon Boltzmann transport with three-phonon scattering and randomly sampled four-phonon processes, after a fit of force constants to given forces (34 atoms, 126 three-phonon q-points): 13 min on 16 vCPUs (AMD EPYC).", "Together these used 7.8 vCPU-hours."]}}